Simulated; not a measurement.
{"formula": "Sc5PTe5", "space_group": "C2/m", "property": "relaxed structure and formation energy", "method": {"name": "r²SCAN+rVV10", "program": "dft"}, "notes": ["A learned potential took the relaxation's first steps, and DFT finished it. No distortion of lower symmetry was looked for, except any that an order of spins or orbitals brings, so the crystal may be unstable against one.", "The values with spin–orbit coupling rest on a further run, with no atom moved. All the others leave it out.", "The hull is built from a list of measured and predicted phases of these elements, in the same method. Most of those were relaxed by a learned potential and then loosely by DFT, which in a few left the potential's cell as it was.", "In our tests the cohesive energies of 22 transition metals missed by 0.4 eV per atom on average, and a compound carries its elements' errors in proportion.", "The states at the Fermi level are averaged over about 0.1 eV.", "A label such as Sc1 counts that element's sites, in the structure's order.", "The formation energy is relative to hcp Sc (ferromagnetic in r²SCAN+rVV10, unlike the real metal; the moments lower that metal by about 40 meV per Sc atom), black P (measured enthalpies usually start from red P or else from white P, which lies higher) and trigonal Te.", "Our list of phases has no other structure of this formula, so none was compared."], "structure": {"cell": {"a": 12.814, "b": 5.752, "c": 8.087, "beta": 108.7}, "sites": [["Sc", "2a", 0, 0, 0], ["Sc", "4i", 0.3466, 0, 0.1541], ["Sc", "4i", 0.3499, 0, 0.693], ["P", "2b", 0, 0.5, 0], ["Te", "2d", 0, 0.5, 0.5], ["Te", "4i", 0.1639, 0, 0.8237], ["Te", "4i", 0.1729, 0, 0.3354]], "relaxed_in": "r²SCAN+rVV10", "before_relaxation": {"source": "a calculated one from the Alexandria database", "space_group": "C2/m", "cell": {"a": 12.849, "b": 5.784, "c": 8.131, "beta": 108.84}, "sites": [["Sc", "2a", 0, 0, 0], ["Sc", "4i", 0.3459, 0, 0.152], ["Sc", "4i", 0.3501, 0, 0.6941], ["P", "2b", 0, 0.5, 0], ["Te", "2d", 0, 0.5, 0.5], ["Te", "4i", 0.1627, 0, 0.8213], ["Te", "4i", 0.1735, 0, 0.3358]]}}, "values": {"formation_energy_eV_per_atom": -1.465, "energy_above_hull_meV_per_atom": 57, "cohesive_energy_eV_per_atom": 4.84, "band_gap_eV": 0.0, "states_at_fermi_level_per_eV_per_atom": 0.45, "unenhanced_sommerfeld_coefficient_mJ_per_K2_per_mol_of_atoms": 1.07, "density_g_per_cm3": 5.26, "volume_Å3_per_atom": 25.66, "magnetic_order": "none", "formation_energy_with_spin_orbit_eV_per_atom": -1.457, "band_gap_with_spin_orbit_eV": 0.0, "states_at_fermi_level_with_spin_orbit_per_eV_per_atom": 0.45, "dimensions_of_bonding": 3, "is_polar": false, "nearest_neighbours_Å": {"Sc–P": 2.61, "Sc–Te": 2.84}, "neighbours": {"Sc1": "2 P at 2.88 Å and 4 Te (2 at 2.89 and 2 at 2.90 Å) [ScP₂Te₄ octahedron]", "Sc2 and Sc3": "1 P at 2.61 to 2.64 Å, 5 Te at 2.84 to 3.05 Å and 2 Sc at 3.68 to 3.74 Å [ScPTe₅ octahedron, angles 84 to 96°]", "P": "6 Sc (2 at 2.61, 2 at 2.64 and 2 at 2.88 Å)", "Te1": "4 Sc (2 at 2.84 and 2 at 2.86 Å)", "Te2": "5 Sc (3 at 2.89, 1 at 2.90 and 1 at 2.93 Å)", "Te3": "5 Sc at 2.89 to 3.05 Å"}, "lowest_mixture_of_other_formulas": [{"formula": "Sc3Te4", "space_group": "Pbam", "share_of_atoms": 0.636, "formation_energy_eV_per_atom": -1.455, "structure_is_by_analogy": true}, {"formula": "Sc2PTe", "space_group": "P6_3/mmc", "share_of_atoms": 0.364, "formation_energy_eV_per_atom": -1.637, "structure_is_by_analogy": true}], "energy_above_that_mixture_meV_per_atom": 57}, "notes_on_the_results": {"notes": ["Through its 2 P and 4 Te, Sc1 shares edges with 10 Sc, and corners with 6 Sc (Sc–P/Te–Sc 172 to 180°). Through its 1 P and 5 Te, Sc2 shares edges with 10 Sc, and corners with 4 Sc (Sc–P/Te–Sc 170 to 180°). Through its 1 P and 5 Te, Sc3 shares edges with 9 Sc, and corners with 6 Sc (Sc–P/Te–Sc 168 to 180°).", "No lower state came from starting with parallel or opposed spins."], "on_the_method": {"known_error": "On compounds with a large volume per atom in our tests, it missed measured formation enthalpies by 0.06 eV per atom and volumes by 1.7% on average. Its competing phases and elements may have used any of our builds. Put on one zero, their energies agreed within 0.13 meV per atom in nine of ten, but about one magnetic run in fifty ended in another state."}}, "run_times": {"relaxation_and_ground_state": ["The learned potential PET-MAD, first guess at the structure, which DFT may not use (11 atoms): 14 s on 4 vCPUs (AMD EPYC).", "r²SCAN+rVV10 single point, 2 runs (11 atoms): 19 s (36 k-points, spin-polarised) and 19 s (120 k-points, light settings) on 4 vCPUs (AMD EPYC).", "r²SCAN+rVV10 single point, 11 runs: from 9 s (11 atoms, 135 k-points, light settings) to 20 s (22 atoms, 60 k-points, spin-polarised, light settings) on 16 vCPUs (AMD EPYC), summing to 2.2 min.", "r²SCAN+rVV10 relaxation (11 atoms, 135 k-points, 5 steps): 13 s on 16 vCPUs (AMD EPYC).", "r²SCAN+rVV10 single point with band energies (11 atoms, 200 k-points, bands at 239 k-points): 19 s on 16 vCPUs (AMD EPYC).", "r²SCAN+rVV10 single point with density of states (11 atoms, 75 k-points, 600-point k-mesh for the density of states): 13 s on 16 vCPUs (AMD EPYC).", "r²SCAN+rVV10+SOC single point with density of states (11 atoms, 75 k-points, 600-point k-mesh for the density of states): 47 s on 16 vCPUs (AMD EPYC).", "Together these used 63 vCPU-minutes."]}}